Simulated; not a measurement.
{"formula": "Y2ScZn2", "space_group": "Immm", "property": "a calculation that gave no result", "of": {"calculation": "the spins' linear response", "settings": {"transition": "Curie", "functional": "r2SCAN"}}, "method": {"name": "the spins' linear response, for the crystal as relaxed in r²SCAN", "program": "dft"}, "notes": ["The remaining notes are on the crystal's structure and ground state.", "r²SCAN can give a metal moments that are too large, or that the real one lacks, and can choose the wrong order."], "structure": {"cell": {"a": 3.841, "b": 6.516, "c": 9.654}, "sites": [["Y", "4i", 0, 0, 0.2943], ["Sc", "2b", 0, 0.5, 0.5], ["Zn", "4g", 0, 0.3006, 0]], "relaxed_in": "r²SCAN", "starting_structure": "a calculated one from the Alexandria database"}, "ground_state": {"method": "r²SCAN", "program": "dft", "energy_above_hull_meV_per_atom": 77, "magnetic_order": "ferromagnetic"}, "notes_on_the_results": {"notes": ["The calculation in r²SCAN gave no ordering temperature. The response couldn't be completed, as happens where a moment dies on the finer mesh or the state is unstable, so there are no values."]}, "run_times": {"this_calculation": ["r²SCAN single point (5 atoms, 135 k-points, spin-polarised, light settings): 11 s on 4 vCPUs (Intel Xeon).", "r²SCAN single point with exchange couplings, stopped by an error (5 atoms, 1,080 k-points, spin-polarised): 79 s on 16 vCPUs (Intel Xeon).", "Together these used 22 vCPU-minutes."]}}